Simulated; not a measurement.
{"formula": "LaSn", "space_group": "Cmmm", "property": "Mössbauer parameters", "of": {"nucleus": "119Sn"}, "method": {"name": "r²SCAN", "program": "dft", "known_error": "In our tests its isomer shifts missed 27 measured ones by 0.12 mm/s on average, and its splittings were typically a quarter off, and too large for tin(II)."}, "notes": ["The parameters are for atoms at rest. Velocities are for the γ ray of 23.87 keV. The splitting has the sign of eQVzz, for the excited level's tabulated quadrupole moment Q of −132 mb (Stone, IAEA, INDC(NDS)-0833, 2021).", "The hyperfine field rests on the calculated magnetic order, leaves out its orbital and dipolar parts, and isn't given as a value. At Sb in Pd₂MnSb it was 15% too large (Phys. Rev. C 13, OSTI 7362589).", "The isomer shift is against CaSnO₃ or SnO₂, from the density at the nucleus by a straight line that is fitted to the measured shifts of 27 sites. How well it ranks similar crystals hasn't been tested.", "Spin–orbit coupling is left out, which can move the gradients at and beside Sn. In our tests it moved some heavy elements' by next to nothing, and Bi's in Bi₂Se₃ by over half.", "The gradients are those of the magnetic state, whose order, uneven filling of the orbitals or slight distortion can give a site a gradient or an asymmetry that the structure's symmetry forbids."], "caution": "The crystal's structure or ground state is in some doubt; see the notes after the results.", "structure": {"cell": {"a": 7.378, "b": 9.182, "c": 3.544}, "sites": [["La", "4i", 0, 0.2233, 0], ["Sn", "4h", 0.2885, 0, 0.5]], "relaxed_in": "r²SCAN", "starting_structure": "a calculated one from the Alexandria database"}, "values": {"sites": {"Sn": {"isomer_shift_mm_per_s": 2.05, "quadrupole_splitting_mm_per_s": 1.72, "Vzz_1e21_V_per_m2": -20.5, "asymmetry": 0.28, "Vzz_axis": "along b", "contact_hyperfine_field_T": null}}}, "ground_state": {"method": "r²SCAN", "program": "dft", "energy_above_hull_meV_per_atom": 91, "magnetic_order": "antiferromagnetic"}, "notes_on_the_results": {"notes": ["At Sn the calculation gives a contact hyperfine field of zero.", "By Löwdin's projections, Sn's valence shell holds 1.42 s and 2.83 p electrons, of which the p orbital along the axis of Vzz holds 1.09 electrons, and the two across it 0.87 each on average. These counts move charge from anions to cations, so they compare only between sites with like neighbours, and to about 0.03 electron. In our tests such counts followed large changes of a gradient, but not always those of about 10%. In a few test crystals an s electron was worth about +3.6 mm/s of shift, and a p electron −0.4.", "The remaining notes are on the crystal's structure and ground state.", "The crystal lies 91 meV per atom above another structure of this formula, in space group Cmcm.", "Only some starts reach its moments, and DFT often gives such a metal moments that the real one lacks, so this one's may not be real."]}, "run_times": {"this_property": ["r²SCAN single point with electric field gradients, 2 runs (4 atoms, spin-polarised): 5.5 min (3,264 k-points) and 5.7 min (8,550 k-points) on 16 vCPUs (Intel Xeon).", "r²SCAN single point (4 atoms, 1,782 k-points, spin-polarised): 1.7 min on 16 vCPUs (Intel Xeon).", "Together these used 3.5 vCPU-hours."]}}